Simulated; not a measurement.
{"formula": "ScAg2Zn10", "space_group": "Fmmm", "property": "plasma frequency and Fermi velocity", "method": {"name": "r²SCAN", "program": "The DFT code and BoltzTraP2 26.3.1", "known_error": "In our tests on 28 metals, its plasma frequencies missed the measured ones by 13% in the median and were mostly too high, most of all in the magnets Fe and FeSn, at 1.7 and 2.6 times the measured."}, "notes": ["BoltzTraP2 interpolated the bands from 3541 irreducible k-points. The sums over the Fermi surface are at 300 K, without spin–orbit coupling. The plasma frequency is Drude's, unscreened. All electrons are taken to have one mean free path λ, which isn't calculated. Correlations that make electrons heavier are left out."], "values": {"plasma_frequency_eV": 5.73, "rms_fermi_velocity_1e5_m_per_s": 7.22, "resistivity_times_mean_free_path_1e-16_ohm_m2": 11.7, "lowest_plasma_frequency_eV": 5.49, "highest_plasma_frequency_eV": 6.11, "resistivity_times_mean_free_path_along_best_axis_1e-16_ohm_m2": 11.3, "resistivity_times_mean_free_path_along_worst_axis_1e-16_ohm_m2": 12.0}, "structure": {"cell": {"a": 5.274, "b": 12.177, "c": 12.589}, "sites": [["Sc", "4a", 0, 0, 0], ["Ag", "8d", 0.25, 0, 0.25], ["Zn", "8e", 0.25, 0.25, 0], ["Zn", "16m", 0, 0.1073, 0.3971], ["Zn", "16m", 0, 0.1797, 0.1726]], "relaxed_in": "r²SCAN", "starting_structure": "a calculated one from the Alexandria database"}, "ground_state": {"method": "r²SCAN", "program": "dft", "energy_above_hull_meV_per_atom": 61, "magnetic_order": "none"}, "notes_on_the_results": {"notes": ["The plasma frequency is 6.11 eV along a, 5.57 along b and 5.49 along c, with a root mean square of 5.73. On their own k-mesh, these sums have 0.38 states per eV and atom at the Fermi level.", "The resistivity times λ is 11.3 × 10⁻¹⁶ Ω m² along a, 11.6 along b and 12.0 along c, with a harmonic mean of 11.7."]}, "run_times": {"this_property": ["r²SCAN single point with band energies, 10 runs (13 atoms, 256 k-points): from 11 s (bands at 71 k-points) to 59 s (bands at 1,770 k-points) on 16 vCPUs, summing to 5.3 min.", "BoltzTraP2, band interpolation and Boltzmann transport, 4 runs (13 atoms, 7 bands): from 8 s (71 irreducible k-points) to 15 s (1,323 irreducible k-points) on 4 vCPUs (Intel Xeon), summing to 44 s.", "BoltzTraP2, band interpolation and Boltzmann transport (13 atoms, 7 bands, 3,541 irreducible k-points): 97 s on 32 vCPUs (AMD EPYC).", "Together these used 2.3 vCPU-hours."]}}